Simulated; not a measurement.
{"formula": "Ba2Sr(PO4)2", "space_group": "R-3m", "property": "electronic permittivity and Born charges", "method": {"name": "HSE06 perturbation theory, with the ions held, on the structure from r²SCAN", "program": "dft", "known_error": "In our tests of HSE06 on 19 crystals without moments, the electronic permittivity was typically 2% from the measured one, and at worst 35% too low."}, "notes": ["The indices and the reflectance, at normal incidence, hold well below the gap and above the vibrations, and the polarisability is by Clausius and Mossotti's relation. A single permittivity is a mean over directions, and the single index and the reflectance follow from the mean electronic permittivity. The principal indices are listed lowest first, and the birefringence is their spread.", "Tensors have x along a and y in the plane of a and b, and a Born tensor is that of the atom at its site's listed position, with a row for each direction of the field. An element's sites are numbered in the structure's order.", "The structure's stability wasn't tested in HSE06.", "The remaining notes are on the crystal's structure and ground state.", "The gap in r²SCAN is typically 20 to 30% too narrow, by our tests."], "values": {"electronic_permittivity": 2.98, "refractive_index": 1.73, "principal_refractive_indices": [1.724, 1.724, 1.731], "birefringence": 0.007, "reflectance_below_the_gap": 0.071, "electronic_polarisability_Å3_per_formula_unit": 17.5, "electronic_permittivity_tensor": [[2.97, 0, 0], [0, 2.97, 0], [0, 0, 3.0]], "born_charges_e": [{"site": "Ba", "mean": 2.84, "tensor": [[2.76, 0, 0], [0, 2.76, 0], [0, 0, 3.0]]}, {"site": "Sr", "mean": 2.56, "tensor": [[2.58, 0, 0], [0, 2.58, 0], [0, 0, 2.51]]}, {"site": "P", "mean": 3.38, "tensor": [[3.34, 0, 0], [0, 3.34, 0], [0, 0, 3.46]]}, {"site": "O1", "mean": -1.83, "tensor": [[-1.3, 0, 0], [0, -1.3, 0], [0, 0, -2.9]]}, {"site": "O2", "mean": -1.89, "tensor": [[-2.19, 0.29, 0.31], [0.29, -1.86, -0.18], [0.34, -0.2, -1.61]]}]}, "structure": {"cell": {"a": 5.547, "c": 20.773}, "sites": [["Ba", "6c", 0, 0, 0.2072], ["Sr", "3a", 0, 0, 0], ["P", "6c", 0, 0, 0.4035], ["O", "6c", 0, 0, 0.33], ["O", "18h", 0.1521, 0.8479, 0.5712]], "relaxed_in": "r²SCAN", "starting_structure": "a calculated one from the Materials Project"}, "ground_state": {"method": "r²SCAN", "program": "dft", "energy_above_hull_meV_per_atom": 9, "magnetic_order": "none"}, "run_times": {"this_property": ["HSE06 single point (13 atoms, 16 k-points): 11 s on 16 vCPUs (Intel Xeon).", "HSE06 DFPT permittivity and Born charges with their ground state (13 atoms, 16 k-points, further k-points of its own for the field's response): 42 s on 16 vCPUs (Intel Xeon).", "Together these used 14 vCPU-minutes."]}}